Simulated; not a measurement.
{"formula": "YFe3Ge2", "space_group": "C2/m", "property": "magnetic ground state among collinear orders", "method": {"name": "r²SCAN", "program": "dft", "known_error": "On metals of V to Ni other than oxides and halides in our tests, it told rightly whether a magnet has a net moment or is an antiferromagnet in 82 of 96, made strong magnets' net moments 14% too large on average, and gave moments to 13 of 22 that have no magnetic order. Its competing phases and elements may have used any of our builds. Put on one zero, their energies agreed within 0.13 meV per atom in nine of ten, but about one magnetic run in fifty ended in another state."}, "notes": ["The moments are spins alone, and a site's is that within a sphere whose radius is about 0.4 of its atom's shortest bond.", "A label such as Fe1 counts that element's sites, in the structure's order.", "The polarisation is averaged over about 0.1 eV.", "Moments that are too large can reverse the polarisation's sign, as they do in iron.", "r²SCAN puts the magnetic metals Cr, Fe and Co too low in energy beside many of their compounds, so one that has been made can seem unstable, most of all where that element is among its competing phases.", "In our tests r²SCAN made most magnetic metals' net moments too large, a few by over half. A weak moment can be several times too large, and even a large one may not be real."], "caution": "Some of these results are doubtful; see the notes after them.", "structure": {"cell": {"a": 13.495, "b": 4.022, "c": 7.773, "beta": 115.02}, "sites": [["Y", "4i", 0.1542, 0, 0.0669], ["Fe", "4i", 0.0386, 0, 0.3728], ["Fe", "4i", 0.3137, 0, 0.5309], ["Fe", "4i", 0.4227, 0, 0.3471], ["Ge", "4i", 0.1871, 0, 0.6978], ["Ge", "4i", 0.4759, 0, 0.832]], "relaxed_in": "r²SCAN", "starting_structure": "a calculated one from the Alexandria database"}, "values": {"magnetic_order": "ferromagnetic", "kind_of_order_is_decided_in_this_method": true, "net_moment_μB_per_formula_unit": 7.49, "magnetisation_T": 0.91, "site_moments_μB": {"Y": -0.07, "Fe1": 2.74, "Fe2": 2.72, "Fe3": 2.5, "Ge1": -0.05, "Ge2": -0.04}, "spin_polarisation_at_fermi_level_percent": 0, "list_of_orders": [{"order": "parallel spins", "energy_meV_per_magnetic_atom": 0}, {"order": "spins opposed in none of the Fe3–Fe3 pairs at 2.41 Å, none of the Fe1–Fe3 pairs at 2.50 Å, none of the Fe2–Fe2 pairs at 2.55 Å and all of the Fe1–Fe1 pairs at 5.43 Å", "energy_meV_per_magnetic_atom": 14.6}, {"order": "spins opposed in none of the Fe3–Fe3 pairs at 2.41 Å, none of the Fe1–Fe3 pairs at 2.50 Å, all of the Fe2–Fe2 pairs at 2.55 Å and none of the Fe1–Fe1 pairs at 5.43 Å", "energy_meV_per_magnetic_atom": 83}, {"order": "spins opposed in all of the Fe3–Fe3 pairs at 2.41 Å, none of the Fe1–Fe3 pairs at 2.50 Å, none of the Fe2–Fe2 pairs at 2.55 Å and none of the Fe1–Fe1 pairs at 5.43 Å", "energy_meV_per_magnetic_atom": 142}]}, "ground_state": {"method": "r²SCAN", "program": "dft", "energy_above_hull_meV_per_atom": 22}, "notes_on_the_results": {"notes": ["By their coarse meshes of k-points, the list's energies can be several meV off.", "This is the lowest state found from 36 collinear starts. The list's distances and energies, per Fe, are from rougher runs with fewer k-points, on the structure relaxed from parallel spins. With the two compared states relaxed and with the full k-points, the best other state lies 13.4 meV per Fe higher. The list leaves out further states, from +91 up."]}}